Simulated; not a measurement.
{"formula": "CaMgZn", "space_group": "Pnma", "property": "plasma frequency and Fermi velocity", "method": {"name": "r²SCAN", "program": "The DFT code and BoltzTraP2 26.3.1", "known_error": "In our tests on 28 metals, its plasma frequencies missed the measured ones by 13% in the median and were mostly too high, most of all in the magnets Fe and FeSn, at 1.7 and 2.6 times the measured."}, "notes": ["BoltzTraP2 interpolated the bands from 2160 irreducible k-points. The sums over the Fermi surface are at 300 K, without spin–orbit coupling. The plasma frequency is Drude's, unscreened. All electrons are taken to have one mean free path λ, which isn't calculated. Correlations that make electrons heavier are left out."], "caution": "The crystal's structure or ground state is in some doubt; see the notes after the results.", "values": {"plasma_frequency_eV": 4.42, "rms_fermi_velocity_1e5_m_per_s": 5.77, "resistivity_times_mean_free_path_1e-16_ohm_m2": 15.6, "lowest_plasma_frequency_eV": 3.82, "highest_plasma_frequency_eV": 5.41, "resistivity_times_mean_free_path_along_best_axis_1e-16_ohm_m2": 11.0, "resistivity_times_mean_free_path_along_worst_axis_1e-16_ohm_m2": 19.9}, "structure": {"cell": {"a": 7.566, "b": 4.424, "c": 8.788}, "sites": [["Ca", "4c", 0.0281, 0.25, 0.1766], ["Mg", "4c", 0.1425, 0.25, 0.5569], ["Zn", "4c", 0.2716, 0.25, 0.8701]], "relaxed_in": "r²SCAN", "starting_structure": "a calculated one from the Alexandria database"}, "ground_state": {"method": "r²SCAN", "program": "dft", "energy_above_hull_meV_per_atom": 17, "magnetic_order": "none"}, "notes_on_the_results": {"notes": ["The plasma frequency is 5.41 eV along b, 3.85 along c and 3.82 along a, with a root mean square of 4.42. On their own k-mesh, these sums have 0.55 states per eV and atom at the Fermi level.", "The resistivity times λ is 11.0 × 10⁻¹⁶ Ω m² along b, 19.6 along c and 19.9 along a, with a harmonic mean of 15.6.", "The remaining notes are on the crystal's structure and ground state.", "Learned potentials relaxed some other structures of this formula and put them higher, and DFT didn't calculate them, so one may still be lower."]}, "run_times": {"this_property": ["r²SCAN single point with band energies, 9 runs (12 atoms, 168 k-points): from 13 s (bands at 60 k-points) to 58 s (bands at 2,160 k-points) on 16 vCPUs (AMD EPYC), summing to 3.4 min.", "BoltzTraP2, band interpolation and Boltzmann transport, 5 runs (12 atoms, 9 bands): from 6 s (60 irreducible k-points) to 27 s (2,160 irreducible k-points) on 4 vCPUs, summing to 56 s.", "Together these used 58 vCPU-minutes."]}}